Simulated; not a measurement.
{"formula": "C13H13NO3", "space_group": "P-1", "property": "refractive index and optical absorption", "method": {"name": "r²SCAN+rVV10 by independent particles, moved to HSE06's gap, without excitons, local fields, phonons or spin–orbit coupling", "program": "dft", "known_error": "In our tests on three crystals of molecules or rare-gas atoms the refractive index was 6 to 9% too high, partly because their relaxed cells are denser than the measured ones."}, "notes": ["Local fields, which are strong in a molecule or a molecular ion, would lower the index most along its bonds, and can halve the birefringence, though they hardly changed a carbonate's.", "The onsets rest on HSE06's gap, which is too narrow in such crystals, and leave out excitons, which lower a real edge and so take back much of that error, or reverse it. In our two tests, that gap lay 0.3 and 0.4 eV above the measured edge of absorption.", "Coordinates of k are in the reciprocal axes of the conventional cell.", "The remaining notes are on the crystal's structure and ground state.", "In a crystal of molecules, the gap in r²SCAN+rVV10 was typically 35 to 45% narrower than by G₀W₀ in our tests."], "values": {"refractive_index_at_long_wavelengths": 1.79, "electronic_permittivity": 3.19, "refractive_index_at_589_nm": 1.84, "refractive_index_at_589_nm_by_polarisation": {"at 28° from a": 1.52, "at 40° from c": 1.95, "at 47° from b": 2.02}, "birefringence_at_long_wavelengths": 0.421, "birefringence_at_589_nm": 0.497, "abbe_number": 17, "onset_of_direct_absorption_at_1_per_μm_eV": 3.76, "onset_above_band_gap_eV": 0.03, "onset_of_direct_absorption_at_10_per_μm_eV": 3.91, "direct_absorption_at_589_nm_per_μm": 0, "efficiency_of_an_ideal_solar_cell_0.5_μm_thick_by_direct_absorption_percent": 0.4}, "structure": {"cell": {"a": 7.28, "b": 8.218, "c": 9.97, "alpha": 96.31, "beta": 98.42, "gamma": 114.54}, "sites": [["C", "2i", 0.0225, 0.2546, 0.2641], ["C", "2i", 0.0771, 0.4416, 0.3401], ["C", "2i", 0.1506, 0.875, 0.5501], ["C", "2i", 0.1656, 0.1646, 0.8578], ["C", "2i", 0.1764, 0.0779, 0.7336], ["C", "2i", 0.2653, 0.0436, 0.5245], ["C", "2i", 0.2628, 0.3539, 0.8859], ["C", "2i", 0.2838, 0.1759, 0.6398], ["C", "2i", 0.3033, 0.7887, 0.0879], ["C", "2i", 0.3506, 0.0845, 0.4022], ["C", "2i", 0.3671, 0.4534, 0.7932], ["C", "2i", 0.366, 0.9698, 0.179], ["C", "2i", 0.3791, 0.366, 0.6698], ["H", "2i", 0.0635, 0.5459, 0.6472], ["H", "2i", 0.0844, 0.0899, 0.9297], ["H", "2i", 0.1037, 0.7438, 0.4871], ["H", "2i", 0.1754, 0.4698, 0.4421], ["H", "2i", 0.1602, 0.5403, 0.2805], ["H", "2i", 0.1359, 0.7085, 0.0642], ["H", "2i", 0.2574, 0.4237, 0.9829], ["H", "2i", 0.2954, 0.0503, 0.1326], ["H", "2i", 0.353, 0.8114, -0.0094], ["H", "2i", 0.3769, 0.7121, 0.1364], ["H", "2i", 0.4432, 0.601, 0.8177], ["H", "2i", 0.4616, 0.4435, 0.5993], ["H", "2i", 0.4667, 0.9484, 0.7958], ["O", "2i", 0.0705, 0.2251, 0.1558], ["O", "2i", 0.297, 0.9351, 0.3067], ["O", "2i", 0.4578, 0.2384, 0.3873], ["N", "2i", 0.0944, 0.8911, 0.6759]], "relaxed_in": "r²SCAN+rVV10", "starting_structure": "a measured one from the Crystallography Open Database"}, "ground_state": {"method": "r²SCAN+rVV10", "program": "dft", "energy_above_hull_meV_per_atom": 172, "magnetic_order": "none"}, "notes_on_the_results": {"notes": ["Every transition is moved up by 0.75 eV, which makes the least direct gap 3.73 eV, as in HSE06. That is also its band gap.", "The transition across r²SCAN+rVV10's least direct gap, at the zone-boundary point k = (0, 0.5, 0), is forbidden or nearly so: its Kane energy 2|p|²/m is under 0.01 eV. The first transition at that point whose mean Kane energy is 1 eV or more lies 0.30 eV higher.", "Some polarisation reaches 1 per μm at 3.74 eV, and at 5.09 eV all of them do, a spread of 1.34 eV. The first polarisation lies at 36° from b and the last at 28° from a, 88° apart.", "Up to 11 eV, the mean ε₂, smoothed by 0.1 eV, has peaks of 2.5 at 4.4 eV, 6.1 at 5.6 eV, 1.7 at 6.6 eV and 0.98 at 8.7 eV.", "The remaining notes are on the crystal's structure and ground state.", "Its volume ends 9% smaller than in the measured structure from which it began. The calculation leaves out thermal and zero-point expansion."]}, "run_times": {"this_property": ["HSE06 single point with band energies (60 atoms, 18 k-points, bands at 6 k-points): 32 s on 32 vCPUs (Intel Xeon).", "r²SCAN+rVV10 single point with independent-particle optics (60 atoms, 40 k-points, 223 bands, k·p interpolation between the k-points): 58 s on 16 vCPUs (Intel Xeon).", "r²SCAN+rVV10 single point with independent-particle optics (60 atoms, 40 k-points, 1 k-point for the optics, 82 empty bands): 25 s on 16 vCPUs (AMD EPYC).", "Together these used 39 vCPU-minutes."]}}